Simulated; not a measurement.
{"formula": "La3Cu4P4O2", "space_group": "I4/mmm", "property": "Bader charges", "method": {"name": "r²SCAN, with Bader's analysis of the density", "program": "our DFT code", "known_error": "In our tests on over 100 crystals, our DFT code's and VASP's mean charges of an element differed by 0.01 e in the median, and by about 0.3 e at most, in perchlorates, where our DFT code's match a calculation with all the electrons."}, "notes": ["Sites are numbered by element in the order of the structure's list, and are given only where an element's atoms differ by 0.05 e or more.", "A Bader charge is not an oxidation state: in a salt it's usually smaller, and in an alloy it also counts how the atoms share the space.", "Our own script averages the atoms' charges, and gives any maximum of the density on a bond between two like atoms of a non-metal or metalloid to those atoms.", "Electrons between the atoms, as in an electride, count as an atom's unless the density has a maximum there."], "values": {"mean_charges_e": {"La": 1.87, "Cu": 0.2, "P": -0.93, "O": -1.34}, "charges_of_unlike_sites_e": {"La1": 1.55, "La2": 2.02, "P1": -1.01, "P2": -0.85}, "mean_basin_volumes_Å3": {"La": 19.5, "Cu": 12.9, "P": 20.8, "O": 13.2}}, "structure": {"cell": {"a": 4.041, "c": 26.895}, "sites": [["La", "2a", 0, 0, 0], ["La", "4e", 0, 0, 0.296], ["Cu", "8g", 0, 0.5, 0.0934], ["P", "4e", 0, 0, 0.1369], ["P", "4e", 0, 0, 0.4581], ["O", "4d", 0, 0.5, 0.25]], "relaxed_in": "r²SCAN", "starting_structure": "a calculated one from the Materials Project"}, "ground_state": {"method": "r²SCAN", "program": "our DFT code", "energy_above_hull_meV_per_atom": 0, "magnetic_order": "none"}, "run_times": {"this_property": ["Our DFT code, r²SCAN single point with Bader charges (13 atoms, 400 k-points): 25 s on 4 vCPUs (AMD EPYC)."]}}